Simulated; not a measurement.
{"formula": "SrCa2Rh6P6", "space_group": "Immm", "property": "optical response and colour of a metal", "method": {"name": "r²SCAN", "program": "dft", "known_error": "In our tests on 21 metals, its reflectance near 633 nm missed the measured one by 4 percentage points in the median, but by 19 to 28 in copper, TiN and AuAl₂, and in an earlier test by 38 in VN."}, "notes": ["The spectrum is that of independent particles, without local fields or spin–orbit coupling. The free electrons' damping isn't calculated, but taken as 0.1 eV. The transitions between bands are smeared by 0.1 eV, and their lifetimes, which would smooth peaks and dips, are left out.", "A reflectance is a flat surface's at normal incidence, and the colour is that of its mirror reflection in daylight. They and ε are means over polarisations. The film is free-standing and has that mean ε, and the sunlight is AM1.5G. The sphere is far smaller than the wavelength, and a value for a range is a mean over photon energy.", "The lowest plasmon is taken as the first energy at which ε₁ rises through zero with an ε₂ under 2, or under 5 if that zero is sharp. The strongest peak of energy loss can lie far higher. Over 8 eV ε₁ often grazes zero, so the plasmon can be many eV wide, and another zero could have counted. Its energy hasn't been tested against measurement."], "values": {"unscreened_plasma_energy_of_free_electrons_eV": 2.56, "least_unscreened_plasma_energy_over_polarisations_eV": 2.2, "polarisation_of_plasmon_and_onset": "along a", "lowest_plasmon_eV": 18.05, "interband_onset_eV": null, "reflectance_percent": {"450 nm": 45, "550 nm": 44, "633 nm": 49, "650 nm": 49}, "permittivity_at_633_nm": {"ε1": 0.05, "ε2": 13}, "interband_ε2": {"0.5 eV": 71, "0.75 eV": 40, "1 eV": 26, "1.25 eV": 20, "1.5 eV": 16, "2 eV": 13, "3 eV": 11, "5 eV": 6.1}, "colour_CIELAB": {"L*": 73, "a*": 3, "b*": 0, "C*": 3}, "sunlight_absorbed_by_an_opaque_piece_percent": 47, "daylight_through_a_10_nm_film_percent": 36, "width_of_hyperbolic_range_eV": 0.0, "absorption_of_a_small_sphere_in_water_um2_per_um3": {"400 to 700 nm": 20, "700 to 1350 nm": 7.2}, "mean_interband_ε2_from_800_to_2500_nm": 32}, "structure": {"cell": {"a": 3.952, "b": 10.735, "c": 11.944}, "sites": [["Sr", "2a", 0, 0, 0], ["Ca", "4i", 0, 0, 0.3185], ["Rh", "4h", 0, 0.2217, 0.5], ["Rh", "8l", 0, 0.2606, 0.1673], ["P", "4g", 0, 0.3968, 0], ["P", "8l", 0, 0.355, 0.3414]], "relaxed_in": "r²SCAN", "starting_structure": "a calculated one, made by putting other elements into a structure from the Materials Project or the Crystallography Open Database and relaxing it with the learned potential PET-OMat"}, "ground_state": {"method": "r²SCAN", "program": "dft", "energy_above_hull_meV_per_atom": 72, "magnetic_order": "none"}, "notes_on_the_results": {"notes": ["The free electrons' plasma energy is 2.56 eV (2.9 along a, 2.6 along b and 2.2 along c). The plasmon is given for light polarised along a, where the crystal conducts best. That polarisation's ε₁ first rises through zero at 1.28 eV, but with an ε₂ of 14 that is too damped to count as a plasmon. The lowest zero that is sharp, or has little loss, is the plasmon at 18.05 eV.", "For light polarised along a, the ε₂ of the transitions between bands is already over 1 at 0.3 eV, the lowest energy that is looked at, so no onset is given. A clear window, in which it stays under 1 just above the plasmon, is looked for only where the plasmon lies under 5 eV.", "At 633 nm, by axis, ε is 3.7 + 13i along a, −5.7 + 13i along b and 2.1 + 15i along c. Depending on the polarisation, it reflects 42% along a, 57% along b and 46% along c, a contrast of 15 points.", "The absorption of a small sphere of it in water has no strong, clear peak between 0.5 and 5 eV, but rises to 67 μm² per μm³ by 5 eV. The sphere's plasmon needs ε₁ near −3.5 and a small ε₂.", "From 1.29 eV to 3.12 eV, ε₁ is negative for one polarisation and positive for another, and that is the widest of several such stretches. But to count as hyperbolic it has to be larger in size than ε₂ in both, and no such range is 0.05 eV wide. Within that stretch it comes nearest at 2.54 eV, where ε is 7.0 + 15i along a, −4.1 + 8.9i along b and 4.3 + 13i along c."]}, "run_times": {"this_property": ["r²SCAN single point with independent-particle optics (15 atoms, 288 k-points, 144-point k-mesh for the optics, 204 bands, k·p interpolation between the k-points): 42 s on 16 vCPUs (AMD EPYC)."]}}